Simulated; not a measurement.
{"material": "amorphous SiO₂/largely crystalline HfO₂ with an oxide layer of 75% Lu and 25% Ba", "family": "dipole layers between amorphous silica and largely crystalline hafnia", "design": {"dopant": "Lu", "codopant": "Ba", "share": 25}, "added_cations_1e14_per_cm2": {"Ba": 1.81, "Lu": 5.44}, "method": "Learned potentials made this structure. NEP89 quenched the two films, and PET-MAD relaxed them, and then, with every mass set to 25 u, melted the middle of the stack at 5000 K, held it at 3200 K for 4.5 ps, cooled it to 1400 K in 9 ps and then to 100 K, and relaxed it. r²SCAN at 500 eV (PAW, Γ point, dipole correction) then relaxed it for up to 12 steps, towards 0.12 eV/Å. Atoms tagged 0 stayed where the potentials put them, and those tagged 2 moved as one body. The undoped stacks' and crystalline oxides' values were calculated beforehand in the DFT code, with the same PAW files. A threshold shift is the vacuum step of a blank, which is the same stack with a layer of HfO₂, less this stack's.", "check_against_measurements": "This method missed its check: for six elements, differences between mean shifts were 0.32 V off, where 0.25 was allowed and predicting no change gives 0.44. That supports a large change's direction, and not its size. The other quantities are unchecked. No measured shift was compared for Ba. No measured shift was compared for Lu.", "limits": "There is no silicon channel, gate metal or fixed charge, and the layer was put at the interface by hand. The potentials have no explicit long-range electrostatics. PET-MAD's energies favour large dipoles more than r²SCAN's do, so it probably exaggerates differences between layers. The slab's free faces can set its gap. The melt's height is fixed by an assumed volume for each oxide, which the added thickness mostly repeats.", "note": "This is one small glass. Its step scatters from glass to glass by 0.6 to 1.2 V, depending on the layer, so only the mean of many is a prediction. A state's shares are as the DFT code divides it among the atoms, and another division would give other shares.", "zero_of_the_shifts": "The blank only adds HfO₂ to HfO₂, which should shift nothing, yet its vacuum step lies 0.26 ± 0.05 V from that of the stack with no layer, for an unknown cause. So the zero of these shifts is unsure by about that much, and those from the blank were mostly more negative than the measured ones.", "threshold_shift_of_all_cells_V": {"mean": -0.548, "standard_error": 0.073, "cells": 128, "mean_from_the_stack_with_no_layer": -0.284}, "r2SCAN": {"vacuum_step_hafnia_less_silica_eV": -0.796, "slab_gap_eV": 4.105, "highest_filled_state_shares": {"O": 0.87, "Si": 0.0, "Hf": 0.01, "Lu": 0.11, "Ba": 0.01}, "lowest_empty_state_shares": {"O": 0.57, "Si": 0.03, "Hf": 0.21, "Lu": 0.17, "Ba": 0.01}, "threshold_shift_V": -0.848, "largest_force_left_eV_per_angstrom": 0.1, "dopants": {"Ba": {"effective_coordination_number": 5.9, "oxygen_bond_angstrom": 2.746, "share_of_its_oxygens_on_Si": 0.18, "share_of_its_oxygens_on_Hf": 0.64}, "Lu": {"effective_coordination_number": 5.08, "oxygen_bond_angstrom": 2.191, "share_of_its_oxygens_on_Si": 0.23, "share_of_its_oxygens_on_Hf": 0.68}}, "Si_O_Si_bridges": 46, "oxygens_on_one_Si": 4, "O_O_bonds": 0}, "structure_from_the_learned_potentials": {"cell_angstrom": [10.5, 10.5, 29.0], "elements": "O Si Si O O Si Si O O Si O O Si O O O O O Si O O O O O O O O O Si O O Si O O O Si Si O O O Si O O O Si O O Si O O Si Si Si O Si O O O O Si O O Si Si Si O Si Si O O O O O O Hf O Hf Hf O O O O Hf Hf O Hf O O O O O O Hf Hf O O Hf Hf O O Hf O O Hf Hf O O O O Hf Hf O O Hf O O Hf O O O O O Hf O O Hf O Hf O Hf O O O O Hf O O O Hf O O O O Hf O Lu O Lu O O Ba O O Lu Lu O Lu O O O O Lu Ba", "tags": "0111010000010110100011110101010100000000111101111010001110010101110110011122112221212211122212112211221222211112112111221212121112222212112211211111111111111111111", "positions_angstrom": [[0.079, 10.281, 7.637], [8.655, 3.893, 11.047], [6.714, 5.764, 10.66], [0.982, 3.447, 9.754], [1.404, 2.57, 7.433], [6.717, 3.369, 9.059], [5.028, 10.358, 7.001], [2.867, 2.865, 5.323], [10.083, 4.404, 7.656], [9.795, 4.608, 6.045], [2.537, 8.238, 8.405], [8.224, 3.198, 9.658], [1.362, 2.436, 5.811], [9.014, 8.572, 11.777], [4.511, 0.351, 11.0], [9.0, 10.304, 5.478], [7.659, 6.988, 10.191], [5.268, 10.115, 8.58], [1.043, 3.939, 8.233], [8.203, 4.44, 5.694], [8.675, 9.141, 9.131], [5.49, 6.326, 11.5], [0.958, 1.78, 11.819], [0.617, 8.652, 10.216], [4.459, 1.349, 6.697], [0.928, 9.48, 12.7], [0.972, 0.906, 5.421], [4.359, 8.299, 10.286], [0.024, 10.211, 5.999], [9.153, 0.475, 12.889], [4.045, 9.175, 6.468], [4.659, 1.994, 11.169], [6.815, 3.069, 7.477], [0.403, 8.743, 5.478], [2.076, 5.134, 7.838], [9.358, 0.05, 8.689], [3.682, 5.298, 8.06], [0.218, 3.483, 5.284], [10.279, 6.094, 5.595], [7.656, 1.917, 5.358], [4.074, 6.788, 10.859], [0.407, 6.871, 12.327], [7.399, 4.688, 11.674], [3.229, 2.671, 10.762], [0.621, 7.326, 6.218], [3.818, 5.687, 9.652], [4.863, 2.288, 12.72], [5.196, 9.659, 10.128], [6.677, 9.404, 10.784], [2.228, 7.192, 6.007], [0.212, 8.446, 11.798], [4.264, 2.882, 6.169], [7.805, 0.562, 6.223], [8.265, 0.832, 7.768], [9.896, 1.246, 11.688], [5.721, 2.472, 10.0], [6.357, 4.945, 9.293], [6.435, 10.212, 6.219], [4.238, 3.925, 7.426], [0.672, 5.659, 11.282], [4.31, 6.599, 7.306], [1.254, 6.268, 9.915], [3.308, 7.849, 7.016], [1.725, 3.032, 11.125], [1.162, 7.661, 9.068], [9.701, 0.785, 10.126], [7.058, 3.302, 5.906], [8.01, 8.534, 10.463], [3.033, 6.879, 12.046], [5.545, 3.432, 5.289], [0.199, 7.421, 7.803], [9.76, 5.022, 10.886], [10.351, 0.306, 20.032], [1.645, 4.094, 19.233], [4.311, 3.826, 22.19], [0.429, 3.828, 23.664], [9.078, 5.757, 15.795], [4.919, 8.951, 19.411], [5.726, 5.581, 21.707], [3.197, 5.576, 21.902], [2.871, 0.324, 23.712], [0.713, 5.988, 15.497], [6.974, 2.075, 23.29], [0.341, 5.655, 19.429], [8.448, 5.576, 21.902], [6.975, 9.074, 23.29], [10.266, 8.983, 15.298], [6.903, 4.122, 19.533], [9.943, 5.077, 17.686], [8.12, 7.324, 23.714], [5.68, 3.829, 23.662], [5.724, 2.078, 21.705], [3.324, 3.721, 18.187], [1.726, 9.073, 23.292], [8.443, 0.388, 15.712], [9.645, 3.765, 19.981], [1.725, 5.574, 23.292], [4.312, 7.326, 22.191], [8.071, 7.144, 14.879], [6.385, 9.563, 14.823], [1.725, 2.075, 23.29], [0.43, 0.328, 23.663], [2.897, 9.366, 18.857], [9.562, 3.826, 22.19], [9.562, 7.327, 22.19], [0.429, 7.33, 23.666], [0.475, 2.079, 21.707], [1.426, 7.063, 18.522], [7.27, 1.853, 18.224], [8.32, 3.625, 18.22], [5.576, 5.771, 19.486], [3.198, 9.075, 21.902], [0.038, 9.318, 17.863], [6.327, 0.519, 16.125], [8.121, 0.324, 23.713], [6.67, 2.296, 15.138], [3.377, 0.438, 17.466], [4.431, 3.764, 20.056], [2.87, 7.322, 23.715], [3.197, 2.077, 21.901], [4.207, 7.203, 20.16], [8.447, 9.076, 21.902], [10.399, 0.185, 16.337], [2.871, 3.825, 23.716], [9.1, 2.702, 12.033], [9.561, 0.326, 22.189], [9.952, 7.386, 20.106], [5.798, 2.21, 19.569], [2.728, 3.48, 16.282], [4.31, 0.326, 22.189], [5.679, 0.33, 23.663], [0.476, 5.58, 21.708], [8.447, 2.077, 21.9], [5.679, 7.329, 23.666], [0.83, 8.893, 19.562], [0.476, 9.079, 21.706], [4.87, 0.404, 20.073], [2.17, 1.662, 18.553], [6.976, 5.574, 23.292], [5.726, 9.079, 21.707], [4.471, 5.334, 17.903], [1.96, 10.251, 16.256], [8.121, 3.824, 23.715], [0.508, 2.134, 19.535], [4.627, 2.182, 17.936], [8.67, 2.154, 14.317], [7.559, 4.903, 16.862], [2.56, 6.067, 13.977], [1.561, 4.45, 12.007], [4.266, 5.052, 14.469], [5.565, 6.957, 15.928], [4.353, 0.985, 15.629], [0.21, 1.776, 15.114], [8.442, 9.146, 14.185], [1.344, 7.911, 16.445], [5.219, 9.872, 17.57], [0.634, 3.549, 16.168], [10.04, 2.281, 17.712], [6.245, 7.497, 18.741], [3.018, 7.726, 15.144], [9.378, 4.082, 14.863], [4.703, 3.028, 14.72], [3.176, 9.958, 13.716]]}, "structure_after_r2SCAN": {"cell_angstrom": [10.5, 10.5, 29.0], "elements": "O Si Si O O Si Si O O Si O O Si O O O O O Si O O O O O O O O O Si O O Si O O O Si Si O O O Si O O O Si O O Si O O Si Si Si O Si O O O O Si O O Si Si Si O Si Si O O O O O O Hf O Hf Hf O O O O Hf Hf O Hf O O O O O O Hf Hf O O Hf Hf O O Hf O O Hf Hf O O O O Hf Hf O O Hf O O Hf O O O O O Hf O O Hf O Hf O Hf O O O O Hf O O O Hf O O O O Hf O Lu O Lu O O Ba O O Lu Lu O Lu O O O O Lu Ba", "tags": "0111010000010110100011110101010100000000111101111010001110010101110110011122112221212211122212112211221222211112112111221212121112222212112211211111111111111111111", "positions_angstrom": [[0.079, 10.281, 7.637], [8.772, 3.958, 10.994], [6.764, 5.767, 10.666], [0.972, 3.471, 9.751], [1.404, 2.57, 7.433], [6.791, 3.392, 9.05], [5.028, 10.358, 7.001], [2.867, 2.865, 5.323], [10.083, 4.404, 7.656], [9.795, 4.608, 6.045], [2.537, 8.238, 8.405], [8.31, 3.256, 9.617], [1.362, 2.436, 5.811], [9.058, 8.637, 11.739], [4.513, 0.388, 10.951], [9.0, 10.304, 5.478], [7.682, 7.011, 10.209], [5.268, 10.115, 8.58], [1.043, 3.939, 8.233], [8.203, 4.44, 5.694], [8.657, 9.155, 9.118], [5.522, 6.318, 11.487], [1.122, 1.784, 11.746], [0.606, 8.69, 10.148], [4.459, 1.349, 6.697], [0.975, 9.617, 12.551], [0.972, 0.906, 5.421], [4.396, 8.306, 10.272], [0.024, 10.211, 5.999], [9.245, 0.567, 12.795], [4.045, 9.175, 6.468], [4.701, 2.033, 11.072], [6.815, 3.069, 7.477], [0.403, 8.743, 5.478], [2.076, 5.134, 7.838], [9.358, 0.05, 8.689], [3.682, 5.298, 8.06], [0.218, 3.483, 5.284], [10.279, 6.094, 5.595], [7.656, 1.917, 5.358], [4.121, 6.788, 10.82], [0.461, 6.967, 12.299], [7.484, 4.69, 11.652], [3.304, 2.755, 10.623], [0.621, 7.326, 6.218], [3.86, 5.673, 9.637], [4.902, 2.357, 12.607], [5.215, 9.674, 10.124], [6.688, 9.433, 10.791], [2.228, 7.192, 6.007], [0.257, 8.515, 11.734], [4.264, 2.882, 6.169], [7.805, 0.562, 6.223], [8.265, 0.832, 7.768], [10.056, 1.276, 11.613], [5.813, 2.444, 9.943], [6.403, 4.955, 9.296], [6.435, 10.212, 6.219], [4.238, 3.925, 7.426], [0.755, 5.733, 11.293], [4.31, 6.599, 7.306], [1.324, 6.302, 9.906], [3.308, 7.849, 7.016], [1.811, 3.087, 11.072], [1.169, 7.669, 9.055], [9.781, 0.812, 10.071], [7.058, 3.302, 5.906], [8.016, 8.559, 10.464], [3.041, 6.874, 11.965], [5.545, 3.432, 5.289], [0.199, 7.421, 7.803], [9.825, 5.138, 10.876], [10.662, 0.478, 19.772], [1.943, 4.259, 18.907], [4.669, 3.992, 21.899], [0.787, 3.995, 23.373], [9.34, 5.897, 15.554], [5.253, 9.1, 19.15], [6.085, 5.747, 21.416], [3.555, 5.742, 21.611], [3.229, 0.491, 23.422], [0.99, 6.095, 15.324], [7.333, 2.242, 22.999], [0.64, 5.816, 19.16], [8.806, 5.743, 21.611], [7.334, 9.241, 22.999], [10.48, 9.093, 15.146], [7.209, 4.268, 19.28], [10.194, 5.242, 17.45], [8.478, 7.491, 23.423], [6.038, 3.995, 23.371], [6.082, 2.245, 21.414], [3.64, 3.879, 17.912], [2.084, 9.24, 23.001], [8.675, 0.534, 15.575], [9.966, 3.925, 19.712], [2.084, 5.741, 23.002], [4.67, 7.493, 21.9], [8.299, 7.238, 14.626], [6.621, 9.685, 14.635], [2.084, 2.242, 22.999], [0.788, 0.495, 23.372], [3.194, 9.507, 18.6], [9.921, 3.992, 21.899], [9.92, 7.494, 21.899], [0.787, 7.497, 23.375], [0.833, 2.246, 21.416], [1.742, 7.212, 18.271], [7.569, 2.0, 17.971], [8.608, 3.78, 17.971], [5.906, 5.928, 19.196], [3.556, 9.241, 21.611], [0.345, 9.504, 17.654], [6.566, 0.653, 15.915], [8.479, 0.491, 23.422], [6.891, 2.437, 14.934], [3.644, 0.563, 17.221], [4.735, 3.917, 19.758], [3.228, 7.489, 23.424], [3.555, 2.244, 21.61], [4.538, 7.347, 19.864], [8.806, 9.243, 21.611], [10.642, 0.33, 16.133], [3.23, 3.992, 23.425], [9.317, 2.777, 11.933], [9.919, 0.493, 21.898], [10.264, 7.552, 19.821], [6.095, 2.361, 19.282], [3.01, 3.651, 15.992], [4.669, 0.493, 21.898], [6.037, 0.497, 23.372], [0.835, 5.747, 21.417], [8.806, 2.244, 21.609], [6.037, 7.496, 23.375], [1.162, 9.05, 19.315], [0.834, 9.246, 21.415], [5.167, 0.568, 19.78], [2.47, 1.832, 18.268], [7.334, 5.741, 23.001], [6.084, 9.246, 21.416], [4.794, 5.474, 17.616], [2.212, 10.364, 16.018], [8.48, 3.991, 23.424], [0.817, 2.297, 19.266], [4.935, 2.33, 17.624], [8.891, 2.294, 14.182], [7.829, 5.045, 16.621], [2.802, 6.091, 13.928], [1.637, 4.488, 11.971], [4.602, 5.204, 14.293], [5.839, 7.106, 15.669], [4.581, 1.071, 15.394], [0.47, 1.917, 14.91], [8.643, 9.266, 14.052], [1.601, 8.067, 16.235], [5.505, 10.007, 17.327], [0.904, 3.707, 15.959], [10.318, 2.431, 17.47], [6.586, 7.646, 18.474], [3.268, 7.838, 14.943], [9.648, 4.22, 14.633], [4.91, 3.156, 14.576], [3.3, 10.094, 13.543]]}, "run_times": ["melt and quench of 2 cells with the learned potential PET-MAD, 64 runs (163 atoms): 1,997 to 6,034 s each on 4 vCPUs (AMD EPYC, Intel Xeon).", "r²SCAN relaxation, 128 runs (163 atoms): 150 to 2,032 s each on 16 vCPUs (AMD EPYC, Intel Xeon).", "HSE06 single point, 4 runs (163 atoms): 460 to 1,134 s each on 16 vCPUs (AMD EPYC, Intel Xeon)."]}